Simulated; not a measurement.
{"formula": "TiMnRuSb", "space_group": "F-43m", "property": "large polarons", "method": {"name": "r²SCAN, by Fröhlich's model and Feynman's solution of it, from the band masses, the Born charges and the vibrations at Γ", "program": "dft", "known_error": "In our tests on six simple semiconductors and halides, the electrons' coupling lay within 20% of the value that follows from measurements in five (listed by Devreese, arXiv:cond-mat/0004497) and was half of it in CuCl (whose measured phonon we took from memory), and holes, edges of d or f bands and compounds of Pb, Bi or Po weren't tested."}, "notes": ["Spin–orbit coupling is left out. Where an edge is made of the levels of Sb, other than s levels, it can change that carrier's mass severalfold, and the other values change with the mass.", "Masses are in electron masses, at the polar phonons' energy from each band edge, and α is the Fröhlich coupling. The model leaves out short-range forces, which can trap a carrier whatever its α."], "caution": "Some of these results are doubtful; see the notes after them.", "structure": {"cell": {"a": 6.143}, "sites": [["Ti", "4a", 0, 0, 0], ["Mn", "4c", 0.25, 0.25, 0.25], ["Ru", "4d", 0.75, 0.75, 0.75], ["Sb", "4b", 0.5, 0.5, 0.5]], "relaxed_in": "r²SCAN", "starting_structure": "a calculated one from the Open Quantum Materials Database"}, "values": {"electron_frohlich_coupling": 0.281, "electron_polaron_binding_meV": 12, "electron_polaron_mass_m_e": 0.61, "hole_frohlich_coupling": 0.233, "hole_polaron_binding_meV": 9.7, "hole_polaron_mass_m_e": 0.44, "mean_longitudinal_polar_phonon_meV": 41}, "ground_state": {"method": "r²SCAN", "program": "dft", "energy_above_hull_meV_per_atom": 204, "magnetic_order": "none"}, "notes_on_the_results": {"notes": ["ε∞ is 26.58 and ε₀ is 57.3, and 1/ε∞ − 1/ε₀, as a mean over directions, is 0.0202. The longitudinal polar modes that screen most lie at about 42 meV.", "Electrons, at X: the conductivity mass is 0.58, and α uses ⟨√m⟩² = 0.59. Summed over the polar modes, α is 0.28, and with a mean phonon of 41 meV the length √(ħ/2mω) is 12.5 Å. The polaron is bound by 11.7 meV, and its mass is 0.61.", "Holes, at Γ: the conductivity mass is 0.42, and α uses ⟨√m⟩² = 0.40, over 3 bands. Summed over the polar modes, α is 0.23, and with a mean phonon of 41 meV the length √(ħ/2mω) is 15.1 Å. The polaron is bound by 9.7 meV, and its mass is 0.44.", "With so narrow a calculated gap, ε∞ and a light band's mass can be far off, and the polarons' values with them.", "The remaining notes are on the crystal's structure and ground state.", "In r²SCAN, a gap as narrow as this crystal's is often half the real one, or less."]}, "run_times": {"this_property": ["r²SCAN DFPT Γ-point phonons, permittivity and Born charges with their ground state (4 atoms, 7×7×7 k-mesh, further k-points of its own for the field's response): 55 s on 4 vCPUs (Intel Xeon).", "r²SCAN single point with band energies, 2 runs (4 atoms, 7×7×7 k-mesh): 7 s (bands at 56 k-points) and 7 s (bands at 49 k-points) on 4 vCPUs (Intel Xeon).", "Together these used 4.6 vCPU-minutes."]}}